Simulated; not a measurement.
{"formula": "Ni2VSe4", "space_group": "P-42m", "property": "magnetic ordering temperature, exchange couplings and magnons", "method": {"name": "r²SCAN linear response, with a classical Monte Carlo", "program": "The DFT code and UppASD 6.0.2"}, "notes": ["The spins are turned slightly, with all the electrons free to relax, and the energy is mapped on E = −Σ J e·e over pairs of unit vectors, so a positive J favours parallel spins.", "The Curie–Weiss temperature is much rougher than an ordering temperature, and can have the wrong sign where couplings compete.", "A coupling's neighbours are the number of such pairs that an atom of its first site has, on average.", "The remaining notes are on the crystal's structure and ground state.", "r²SCAN+rVV10 can give a metal moments that are too large, or that the real one lacks, and can choose the wrong order."], "caution": "The crystal's structure or ground state is in some doubt; see the notes after the results.", "values": {"neel_temperature_K": 238, "mean_field_temperature_K": 407, "curie_weiss_temperature_K": 291, "model_keeps_the_order": true, "magnon_bandwidth_meV": 350, "mean_spins_with_what_they_induce_μB": {"Ni": 1.41}, "chief_couplings": [{"pair": "Ni–Ni", "distance_Å": 3.84, "neighbours": 4, "spins": "parallel", "J_meV": 29.3}, {"pair": "Ni–Ni", "distance_Å": 5.43, "neighbours": 2, "spins": "parallel", "J_meV": -3.3}, {"pair": "Ni–Ni", "distance_Å": 5.43, "neighbours": 2, "spins": "parallel", "J_meV": -1.6}, {"pair": "Ni–Ni", "distance_Å": 7.6, "neighbours": 4, "spins": "opposed", "J_meV": -2.0}, {"pair": "Ni–Ni", "distance_Å": 7.6, "neighbours": 4, "spins": "opposed", "J_meV": -0.4}, {"pair": "Ni–Ni", "distance_Å": 7.67, "neighbours": 4, "spins": "parallel", "J_meV": -4.4}, {"pair": "Ni–Ni", "distance_Å": 11.51, "neighbours": 4, "spins": "parallel", "J_meV": -2.6}]}, "structure": {"cell": {"a": 5.427, "c": 5.314}, "sites": [["Ni", "2e", 0.5, 0, 0], ["V", "1a", 0, 0, 0], ["Se", "4n", 0.2458, 0.2458, 0.2496]], "relaxed_in": "r²SCAN+rVV10", "starting_structure": "a calculated one from the Alexandria database"}, "ground_state": {"method": "r²SCAN+rVV10", "program": "dft", "energy_above_hull_meV_per_atom": 105, "magnetic_order": "antiferromagnetic"}, "notes_on_the_results": {"notes": ["In this calculation it is a metal. The moments on V (0.16 μB) and Se (0.23 μB) count as induced, and not as spins. Induced moments are by Hirshfeld's partitioning.", "All of one atom's couplings add up to: Ni +105 meV. In such a sum each counts as positive where it favours this order. The model fades them out between 7 and 14 Å, and each sum is of the faded ones, though the chief couplings are given whole. In the model, parallel spins lie 15 meV per spin above this order, with the structure held.", "In the model this order is stable against every small turn, so no spiral, canting or other order lies lower.", "The magnons are from linear spin-wave theory without anisotropy, and long waves travel at 17 km/s. But that isn't given as a value, since its k-mesh doesn't give the distant couplings on which a metal's long waves depend. The higher magnons would be broadened by the electrons' spin flips.", "The response is on a k-mesh of 108 points, with a smearing of 0.05 eV. The DFT code warned that this smearing is too wide for a gap on that mesh, so the couplings may be far from those at 0 K. The DFT code warned that this mesh is coarse for partly filled bands, so the couplings may be far off.", "The remaining notes are on the crystal's structure and ground state.", "The ground state's bands, in r²SCAN+rVV10, touch or overlap only slightly, and that functional can close a real gap."]}, "run_times": {"this_property": ["r²SCAN single point (14 atoms, 75 k-points, spin-polarised, light settings): 15 s on 4 vCPUs (Intel Xeon).", "r²SCAN single point with exchange couplings (14 atoms, 108 k-points, spin-polarised): 22 min on 8 vCPUs (Intel Xeon).", "UppASD, classical Heisenberg Monte Carlo temperature scan with the model's ground state and spin waves (4 spins and 320 couplings per cell, supercells of some thousands of spins): 2.4 min on 2 vCPUs (AMD EPYC).", "Together these used 3.0 vCPU-hours."]}}